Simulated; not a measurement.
{"formula": "ScAlV2O6", "space_group": "P1", "property": "band gap", "method": {"name": "HSE06, without phonons or spin–orbit coupling", "program": "dft", "known_error": "In our tests on seven magnetic oxides of Ti or V, HSE06's gap was 0.9 to 2.2 eV wider than the measured one."}, "notes": ["The least direct gap is taken within one spin.", "HSE06's band edges were sought on its k-mesh, at points where the ground state's bands lie at or near their edges, and where its own levels pointed to a narrower gap. So a place that symmetry doesn't fix is usually taken from those bands, and is only rough.", "Excitations within a partly filled d shell can absorb light far below this gap.", "Coordinates of k are in the reciprocal axes of the conventional cell.", "The remaining notes are on the crystal's structure and ground state.", "r²SCAN+U can choose the wrong magnetic order, or give one to a crystal that really has none.", "With a U, an order of the d orbitals can distort a crystal far more than it really does."], "caution": "The crystal's structure or ground state is in some doubt; see the notes after the results.", "structure": {"cell": {"a": 5.037, "b": 5.049, "c": 5.399, "alpha": 63.01, "beta": 62.3, "gamma": 60.69}, "sites": [["Sc", "1a", 0, 0, 0], ["Al", "1a", 0.5159, 0.5048, 0.4778], ["V", "1a", 0.2099, 0.1982, 0.3827], ["V", "1a", 0.718, 0.703, 0.8681], ["O", "1a", 0.1291, 0.4219, 0.6693], ["O", "1a", 0.3244, 0.9002, 0.1849], ["O", "1a", 0.4289, 0.7839, 0.6702], ["O", "1a", 0.5937, 0.3142, 0.1909], ["O", "1a", 0.7968, 0.1314, 0.6624], ["O", "1a", 0.8997, 0.5985, 0.1836]], "relaxed_in": "r²SCAN+U (U = 1 eV on V)", "starting_structure": "a calculated one from the Alexandria database"}, "values": {"band_gap_eV": 2.61, "gap_type": "indirect", "valence_top_at": "near k = (0.29, 0.23, 0.25)", "conduction_bottom_at": "zone-boundary point k = (0.5, 0.5, 0.5)", "least_direct_gap_eV": 2.64, "least_direct_gap_at": "zone-boundary point k = (0.5, 0.5, 0.5)", "sizes_of_the_largest_moments_within_atomic_spheres_μB": {"V": 1.54}}, "ground_state": {"method": "r²SCAN+U", "program": "dft", "energy_above_hull_meV_per_atom": 51, "band_gap_eV": 1.15, "magnetic_order": "ferromagnetic"}, "notes_on_the_results": {"notes": ["Both edges belong to the majority spin.", "The remaining notes are on the crystal's structure and ground state.", "The crystal's relaxation began in space group R3 with 10 atoms in the primitive cell, and didn't keep that symmetry."]}, "run_times": {"this_property": ["HSE06 single point with band energies (10 atoms, 4×4×4 k-mesh, bands at 6 k-points, spin-polarised): 55 s on 16 vCPUs (AMD EPYC)."]}}